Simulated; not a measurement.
{"formula": "Y2Pt2Ga", "space_group": "C2/c", "property": "relaxed structure and formation energy", "method": {"name": "r²SCAN", "program": "our DFT code", "known_error": "On alloys and other crystals with few anions or none in our tests, it missed measured formation enthalpies by 0.05 eV per atom and volumes by 1.5% on average. Its competing phases and elements may have used any of our builds. Put on one zero, their energies agreed within 0.13 meV per atom in nine of ten, but about one magnetic run in fifty ended in another state."}, "notes": ["A learned potential took the relaxation's first steps, and DFT finished it. No distortion of lower symmetry was looked for, except any that an order of spins or orbitals brings, so the crystal may be unstable against one.", "The values with spin–orbit coupling rest on a further run, with no atom moved. All the others leave it out. In our tests on six compounds, our DFT code and VASP differed by 0.01 eV per atom on average in the coupling's effect on the formation energy.", "The hull is built from a list of measured and predicted phases of these elements, in the same method. Most of those were relaxed by a learned potential and then loosely by DFT, which in a few left the potential's cell as it was.", "In our tests the cohesive energies of 22 transition metals missed by 0.4 eV per atom on average, and a compound carries its elements' errors in proportion.", "The states at the Fermi level are averaged over about 0.1 eV.", "The formation energy is relative to hcp Y (ferromagnetic in r²SCAN, unlike the real metal; the moments lower that metal by about 40 meV per Y atom), fcc Pt and α-Ga."], "values": {"formation_energy_eV_per_atom": -1.197, "energy_above_hull_meV_per_atom": 66, "cohesive_energy_eV_per_atom": 5.68, "band_gap_eV": 0.0, "states_at_fermi_level_per_eV_per_atom": 0.57, "unenhanced_sommerfeld_coefficient_mJ_per_K2_per_mol_of_atoms": 1.34, "density_g_per_cm3": 10.31, "volume_Å3_per_atom": 20.54, "magnetic_order": "none", "formation_energy_with_spin_orbit_eV_per_atom": -1.182, "band_gap_with_spin_orbit_eV": 0.0, "states_at_fermi_level_with_spin_orbit_per_eV_per_atom": 0.6, "dimensions_of_bonding": 3, "is_polar": false, "nearest_neighbours_Å": {"Pt–Ga": 2.61, "Y–Pt": 2.93}, "neighbours": {"Y": "6 Pt at 2.93 to 3.09 Å, 4 Ga at 3.21 to 3.41 Å and 5 Y at 3.50 to 3.66 Å", "Pt": "2 Ga at 2.61 and 2.63 Å, 2 Pt at 2.67 and 2.93 Å and 6 Y at 2.93 to 3.09 Å", "Ga": "4 Pt (2 at 2.61 and 2 at 2.63 Å) and 8 Y at 3.21 to 3.41 Å [distorted icosahedron]"}, "lowest_mixture_of_other_formulas": [{"formula": "YPtGa", "space_group": "Pnma", "share_of_atoms": 0.6, "formation_energy_eV_per_atom": -1.203, "structure_is_from": "the Materials Project"}, {"formula": "YPt", "space_group": "Pnma", "share_of_atoms": 0.4, "formation_energy_eV_per_atom": -1.351, "structure_is_from": "the Materials Project"}], "energy_above_that_mixture_meV_per_atom": 66}, "structure": {"cell": {"a": 9.758, "b": 5.52, "c": 7.879, "beta": 104.55}, "sites": [["Y", "8f", 0.1511, 0.1434, 0.1513], ["Pt", "8f", 0.1304, 0.3686, 0.4996], ["Ga", "4e", 0, 0.6652, 0.25]], "relaxed_in": "r²SCAN", "before_relaxation": {"source": "a calculated one from the Alexandria database", "space_group": "C2/c", "cell": {"a": 9.805, "b": 5.567, "c": 7.912, "beta": 104.61}, "sites": [["Y", "8f", 0.1513, 0.1417, 0.1511], ["Pt", "8f", 0.1305, 0.3691, 0.4995], ["Ga", "4e", 0, 0.6686, 0.25]]}}, "notes_on_the_results": {"notes": ["Another structure of this formula, one built by analogy with a form of Y₂Ni₂Ga, in space group Immm, lies 12 meV per atom above the crystal.", "No lower state came from starting with parallel or opposed spins."]}, "run_times": {"relaxation_and_ground_state": ["The learned potential PET-MAD, first guess at the structure, which DFT may not use (10 atoms): 9 s on 4 vCPUs (Intel Xeon).", "Our DFT code, r²SCAN single point, 2 runs (10 atoms): 14 s (192 k-points, light settings) and 16 s (48 k-points, spin-polarised) on 4 vCPUs (AMD EPYC).", "Our DFT code, r²SCAN single point, 9 runs: from 10 s (10 atoms, 192 k-points, spin-polarised, light settings) to 22 s (20 atoms, 96 k-points, spin-polarised, light settings) on 16 vCPUs (AMD EPYC), summing to 2.3 min.", "Our DFT code, r²SCAN relaxation (10 atoms, 200 k-points, 5 steps): 14 s on 16 vCPUs (AMD EPYC).", "Our DFT code, r²SCAN single point with band energies (10 atoms, 240 k-points, bands at 297 k-points): 12 s on 16 vCPUs (AMD EPYC).", "Our DFT code, r²SCAN single point with density of states (10 atoms, 108 k-points, 864-point k-mesh for the density of states): 12 s on 16 vCPUs (AMD EPYC).", "Our DFT code, r²SCAN+SOC single point with density of states (10 atoms, 108 k-points, 864-point k-mesh for the density of states): 34 s on 16 vCPUs (AMD EPYC).", "Together these used 58 vCPU-minutes."]}}